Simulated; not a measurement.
{"material": "amorphous Ga₀.₉Y₀.₁O₁.₂₉N₀.₁₄ on GaN", "family": "amorphous insulators on GaN and silicon carbide", "design": {"channel": "GaN", "host": "Ga", "guest": "Y", "share": 0.1, "nitrogen": 0.1}, "what": "one cell of amorphous Ga₀.₉Y₀.₁O₁.₂₉N₀.₁₄", "formula": "Ga44Y5N7O63", "method": "Quenched from the melt with the learned potential PET-MAD, which also gave the vibrations, and relaxed with its cell in r²SCAN (our DFT code). The gap with vibrations is from one snapshot, so its difference from the gap at rest is noisy. A gap is at Γ. It passes over one filled level for every 20 anions, and up to as many empty ones that are spread over fewer than ten atoms. The optical permittivity is from r²SCAN in VASP.", "check_against_measurements": {"summary": "Barriers for holes were compared with 18 photoemission values from three groups, mostly of simple oxides on GaN. A change of insulator within one group's values was 0.63 eV off, against 1.03 eV for predicting no change, but among the metal oxides alone it was hardly better than predicting no change. Barriers for electrons failed the same check (1.6 eV off, no better than no change), and oxynitrides, the interface's own dipole and the other properties are unchecked.", "properties": {"barrier for holes": {"bar": "missed, with an error in a change of 0.63 eV, where 0.5 was allowed and predicting no change gives 1.03", "least_change_taken_as_resolved": "0.65 eV"}}, "failed": {"barrier for electrons": "an error in a change of 1.63 eV, against a bar of 0.50 and 1.60 for predicting no change"}}, "known_limit": "Against 12 measured cases on GaN and SiC, ten of this method's conduction edges were within about 0.8 eV, as often high as low. MgO's was about 3 eV too low, and that of an oxide of Al and Ti 1.5 eV too high. So a change in the barrier for electrons between insulators was no better than predicting none.", "caveats": ["By our own rule, a cell is partly crystallised if its cations' strongest Bragg peak is over half a perfect crystal's. Glassy ones have 0.15 to 0.4 of it, and some lie between.", "The hybrid's gaps of these glasses can miss those of real films by about 2 eV either way. Silica's is 9.9 eV against a measured 8.9 (Afanas'ev and Stesmans, 2000), and MgO's barriers on GaN are 2.3 eV for holes and 0.1 for electrons, against a measured 1.2 and 2.8 (Supardan and colleagues, 2019)."], "quench_ps": 14.7, "partly_crystallised": false, "density_g_cm3": 5.15, "optical_permittivity_zz": 3.719, "gap_ev": {"r2scan": 2.634, "hse06": 3.691, "dielectric_dependent_pbe0": 4.599, "dielectric_dependent_pbe0_with_vibrations": 4.386}, "cations": {"Ga": {"anions_around": 4.295, "median_bond_angstrom": 1.879}, "Y": {"anions_around": 6.8, "median_bond_angstrom": 2.324}}, "largest_force_left_ev_angstrom": 0.041, "structure_from_learned_potential": {"lattice_angstrom": [[11.448, 0.0, 0.0], [0.0, 11.448, 0.0], [0.0, 0.0, 11.448]], "sites_fractional": [["Y", 0.7346, 0.0443, 0.7446], ["Ga", 0.4491, 0.3502, 0.2928], ["Ga", 0.0313, 0.3363, 0.8176], ["Ga", 0.8687, 0.9901, 0.0518], ["Ga", 0.3662, 0.1607, 0.5296], ["O", 0.9111, 0.3853, 0.7237], ["O", 0.5022, 0.3923, 0.7082], ["O", 0.5565, 0.9696, 0.7637], ["O", 0.9039, 0.6249, 0.7159], ["Ga", 0.9671, 0.0824, 0.3317], ["O", 0.0871, 0.9406, 0.8224], ["Ga", 0.6071, 0.8824, 0.3347], ["O", 0.0518, 0.7215, 0.9252], ["N", 0.4949, 0.2539, 0.4583], ["Ga", 0.633, 0.2266, 0.9654], ["Ga", 0.6258, 0.1533, 0.4303], ["O", 0.8605, 0.0042, 0.8842], ["Ga", 0.2074, 0.9295, 0.2661], ["O", 0.2526, 0.5929, 0.0186], ["Ga", 0.558, 0.3639, 0.5606], ["O", 0.8906, 0.8291, 0.0838], ["O", 0.8976, 0.4439, 0.4761], ["O", 0.782, 0.6001, 0.0651], ["O", 0.3155, 0.9941, 0.8375], ["O", 0.7543, 0.8506, 0.4038], ["O", 0.5553, 0.6935, 0.7076], ["Ga", 0.5343, 0.5414, 0.7606], ["O", 0.1114, 0.3724, 0.3776], ["Ga", 0.0455, 0.8269, 0.0463], ["N", 0.1224, 0.2764, 0.1458], ["O", 0.5288, 0.5191, 0.5107], ["O", 0.9769, 0.7557, 0.5316], ["Ga", 0.2927, 0.2568, 0.094], ["O", 0.7166, 0.0798, 0.5416], ["O", 0.7057, 0.984, 0.0541], ["O", 0.8291, 0.9055, 0.6569], ["O", 0.594, 0.3851, 0.9868], ["O", 0.1929, 0.5407, 0.7719], ["Ga", 0.521, 0.6894, 0.2416], ["Ga", 0.0991, 0.1442, 0.0519], ["O", 0.3598, 0.9519, 0.2165], ["O", 0.093, 0.5277, 0.5582], ["Ga", 0.9959, 0.0692, 0.826], ["Ga", 0.4213, 0.0744, 0.2973], ["Ga", 0.3694, 0.5362, 0.4765], ["Y", 0.7092, 0.7864, 0.0234], ["Ga", 0.1315, 0.5831, 0.9156], ["Ga", 0.1871, 0.6352, 0.6396], ["Ga", 0.6068, 0.6524, 0.4658], ["O", 0.3673, 0.4124, 0.1289], ["O", 0.3629, 0.869, 0.6463], ["O", 0.0285, 0.0042, 0.0464], ["O", 0.31, 0.4202, 0.5687], ["Ga", 0.7398, 0.6615, 0.7248], ["O", 0.5939, 0.3915, 0.244], ["O", 0.1299, 0.2986, 0.6845], ["Ga", 0.1833, 0.2357, 0.3088], ["Ga", 0.3631, 0.8337, 0.486], ["O", 0.2114, 0.8497, 0.4075], ["O", 0.3091, 0.6681, 0.5371], ["O", 0.5997, 0.8179, 0.1854], ["O", 0.1405, 0.7852, 0.6698], ["Ga", 0.9929, 0.4807, 0.3349], ["Ga", 0.4367, 0.4119, 0.9854], ["O", 0.7614, 0.7702, 0.8402], ["Ga", 0.8521, 0.721, 0.4442], ["Ga", 0.0712, 0.148, 0.5847], ["N", 0.3485, 0.2194, 0.2558], ["O", 0.5065, 0.1352, 0.943], ["O", 0.1243, 0.073, 0.289], ["O", 0.4097, 0.7947, 0.9075], ["Y", 0.3141, 0.3633, 0.7541], ["O", 0.3866, 0.6649, 0.1638], ["Ga", 0.2205, 0.9266, 0.7242], ["O", 0.7498, 0.2414, 0.3638], ["Ga", 0.475, 0.8277, 0.7576], ["Ga", 0.0861, 0.871, 0.5131], ["N", 0.881, 0.4192, 0.2108], ["Y", 0.3287, 0.9357, 0.0229], ["Y", 0.9526, 0.8034, 0.7655], ["O", 0.3816, 0.1815, 0.6893], ["O", 0.1064, 0.5265, 0.202], ["Ga", 0.4425, 0.085, 0.804], ["O", 0.7225, 0.2297, 0.8306], ["Ga", 0.8185, 0.9574, 0.5095], ["Ga", 0.4044, 0.6562, 0.9901], ["O", 0.1471, 0.0037, 0.5956], ["Ga", 0.0274, 0.4087, 0.1113], ["N", 0.6944, 0.5157, 0.8036], ["Ga", 0.738, 0.3286, 0.2247], ["O", 0.9634, 0.9634, 0.4379], ["O", 0.7169, 0.3306, 0.5948], ["O", 0.9069, 0.6304, 0.3234], ["O", 0.7101, 0.2157, 0.1081], ["Ga", 0.7944, 0.5703, 0.2212], ["O", 0.0442, 0.4441, 0.9465], ["O", 0.2101, 0.2096, 0.4883], ["Ga", 0.6966, 0.0734, 0.185], ["O", 0.04, 0.2023, 0.9066], ["O", 0.9663, 0.1947, 0.4581], ["O", 0.9461, 0.132, 0.6875], ["O", 0.3265, 0.3058, 0.9356], ["Ga", 0.1614, 0.3756, 0.5305], ["O", 0.8604, 0.0646, 0.2147], ["O", 0.5665, 0.6399, 0.0137], ["Ga", 0.7503, 0.3676, 0.7525], ["O", 0.4175, 0.5286, 0.8724], ["O", 0.7411, 0.6566, 0.5518], ["Ga", 0.9437, 0.5111, 0.6175], ["O", 0.2545, 0.1044, 0.0455], ["O", 0.3546, 0.4876, 0.3276], ["O", 0.3892, 0.0198, 0.4512], ["Ga", 0.6755, 0.5282, 0.9694], ["O", 0.1802, 0.845, 0.1281], ["Ga", 0.8391, 0.2938, 0.4879], ["Ga", 0.2714, 0.5424, 0.1816], ["N", 0.5012, 0.7698, 0.4061], ["O", 0.6583, 0.6175, 0.3061], ["N", 0.5898, 0.0469, 0.306]]}, "structure_after_r2scan": {"lattice_angstrom": [[11.321, 0.366, -0.04], [0.366, 11.59, 0.011], [-0.04, 0.011, 11.36]], "sites_fractional": [["Y", 0.7244, 0.0305, 0.7768], ["Ga", 0.4454, 0.345, 0.2915], ["Ga", 0.0233, 0.3082, 0.8063], ["Ga", 0.8992, 0.9629, 0.0733], ["Ga", 0.3739, 0.1629, 0.5202], ["O", 0.912, 0.3925, 0.7183], ["O", 0.5061, 0.396, 0.7082], ["O", 0.5529, 0.9534, 0.7592], ["O", 0.9081, 0.6411, 0.7122], ["Ga", 0.9644, 0.089, 0.3441], ["O", 0.109, 0.9353, 0.8436], ["Ga", 0.6065, 0.8854, 0.3382], ["O", 0.0423, 0.6973, 0.9423], ["N", 0.4941, 0.2584, 0.4517], ["Ga", 0.6548, 0.238, 0.9582], ["Ga", 0.6254, 0.1508, 0.4249], ["O", 0.8806, 0.9812, 0.8942], ["Ga", 0.195, 0.9255, 0.2644], ["O", 0.2555, 0.5918, 0.0096], ["Ga", 0.5512, 0.3645, 0.5571], ["O", 0.9007, 0.8054, 0.1088], ["O", 0.8836, 0.4441, 0.4821], ["O", 0.7851, 0.5967, 0.0625], ["O", 0.3145, 0.0105, 0.829], ["O", 0.7536, 0.8549, 0.4117], ["O", 0.5531, 0.6941, 0.7057], ["Ga", 0.5353, 0.5439, 0.7551], ["O", 0.1082, 0.3834, 0.3724], ["Ga", 0.0448, 0.7191, 0.1057], ["N", 0.1271, 0.2946, 0.1485], ["O", 0.5251, 0.5218, 0.5081], ["O", 0.996, 0.7448, 0.4969], ["Ga", 0.2948, 0.2604, 0.0857], ["O", 0.7031, 0.0793, 0.5517], ["O", 0.7294, 0.9742, 0.0563], ["O", 0.8468, 0.9162, 0.6689], ["O", 0.6068, 0.3931, 0.988], ["O", 0.2023, 0.5469, 0.7603], ["Ga", 0.5128, 0.7022, 0.242], ["Ga", 0.0912, 0.1592, 0.072], ["O", 0.3386, 0.9534, 0.1984], ["O", 0.0863, 0.5274, 0.5566], ["Ga", 0.0052, 0.0655, 0.8513], ["Ga", 0.4132, 0.0648, 0.2814], ["Ga", 0.3626, 0.5393, 0.4706], ["Y", 0.7134, 0.7863, 0.031], ["Ga", 0.1341, 0.5675, 0.9047], ["Ga", 0.1725, 0.643, 0.6286], ["Ga", 0.6043, 0.6498, 0.4661], ["O", 0.3664, 0.4113, 0.1238], ["O", 0.3576, 0.8647, 0.6439], ["O", 0.0486, 0.0123, 0.0586], ["O", 0.3148, 0.4194, 0.5607], ["Ga", 0.7401, 0.6694, 0.727], ["O", 0.59, 0.3877, 0.2462], ["O", 0.1405, 0.3029, 0.6817], ["Ga", 0.1841, 0.2401, 0.3062], ["Ga", 0.3596, 0.839, 0.4833], ["O", 0.2087, 0.8607, 0.4118], ["O", 0.298, 0.6712, 0.5303], ["O", 0.6002, 0.8195, 0.1887], ["O", 0.1267, 0.7931, 0.671], ["Ga", 0.9693, 0.4705, 0.3443], ["Ga", 0.4446, 0.4148, 0.9848], ["O", 0.7559, 0.7799, 0.8423], ["Ga", 0.8536, 0.7216, 0.4419], ["Ga", 0.0859, 0.1573, 0.5913], ["N", 0.3493, 0.2181, 0.2484], ["O", 0.5636, 0.1312, 0.8957], ["O", 0.1188, 0.0829, 0.2885], ["O", 0.3771, 0.7985, 0.8996], ["Y", 0.3187, 0.367, 0.7508], ["O", 0.3878, 0.6626, 0.158], ["Ga", 0.2222, 0.9294, 0.7212], ["O", 0.7562, 0.2329, 0.3655], ["Ga", 0.4669, 0.8246, 0.7626], ["Ga", 0.079, 0.8732, 0.5178], ["N", 0.8753, 0.4144, 0.2103], ["Y", 0.2483, 0.9365, 0.0003], ["Y", 0.9562, 0.8074, 0.7971], ["O", 0.392, 0.186, 0.6798], ["O", 0.0929, 0.5612, 0.1686], ["Ga", 0.4465, 0.0839, 0.7971], ["O", 0.7581, 0.2354, 0.8345], ["Ga", 0.8118, 0.9595, 0.5207], ["Ga", 0.4013, 0.6636, 0.9838], ["O", 0.1451, 0.0064, 0.5961], ["Ga", 0.0234, 0.4212, 0.1023], ["N", 0.6988, 0.5211, 0.7982], ["Ga", 0.7369, 0.3218, 0.2249], ["O", 0.9559, 0.971, 0.4483], ["O", 0.7117, 0.3301, 0.5962], ["O", 0.8948, 0.6217, 0.3193], ["O", 0.7107, 0.2108, 0.1094], ["Ga", 0.7806, 0.5634, 0.2194], ["O", 0.0521, 0.4339, 0.9356], ["O", 0.2134, 0.2151, 0.4824], ["Ga", 0.7034, 0.0673, 0.1816], ["O", 0.0179, 0.2053, 0.9299], ["O", 0.97, 0.2003, 0.4708], ["O", 0.9818, 0.1563, 0.7177], ["O", 0.3545, 0.299, 0.931], ["Ga", 0.1646, 0.3804, 0.5268], ["O", 0.8669, 0.0546, 0.2216], ["O", 0.5682, 0.6574, 0.0001], ["Ga", 0.7539, 0.3701, 0.7504], ["O", 0.4249, 0.5321, 0.8736], ["O", 0.742, 0.6602, 0.5499], ["Ga", 0.9391, 0.517, 0.6205], ["O", 0.2485, 0.1178, 0.0336], ["O", 0.3417, 0.4872, 0.3223], ["O", 0.3916, 0.021, 0.4427], ["Ga", 0.6763, 0.5364, 0.9631], ["O", 0.1575, 0.8184, 0.1511], ["Ga", 0.8343, 0.295, 0.4937], ["Ga", 0.2738, 0.5476, 0.1726], ["N", 0.4992, 0.7749, 0.4046], ["O", 0.6472, 0.6123, 0.3041], ["N", 0.5889, 0.0468, 0.2987]]}, "run_times": ["r²SCAN and HSE06 on the channel's crystal in our DFT code (4 atoms): 11 s on 16 vCPUs (Intel Xeon).", "melt, quench and vibrations of the glass with PET-MAD, 6 runs (119 atoms): 2,063 to 3,114 s each on 4 vCPUs (AMD EPYC).", "r²SCAN relaxation of the glass in our DFT code, 6 runs (119 atoms): 244 to 648 s each on 16 vCPUs (Intel Xeon).", "levels of the glass in our DFT code, once with HSE06 and twice with dielectric-dependent PBE0, 6 runs (119 atoms): 579 to 1,473 s each on 16 vCPUs (Intel Xeon).", "melt and quench of the insulator on the channel with PET-MAD, 10 runs (303 atoms): 1,064 to 2,178 s each on 16 vCPUs (AMD EPYC).", "r²SCAN relaxation of the stack in our DFT code, 10 runs (393 atoms): 365 to 1,041 s each on 16 vCPUs (Intel Xeon)."]}